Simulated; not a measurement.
{"formula": "Ba2FeRuO6", "space_group": "Fm-3m", "property": "Bader charges", "method": {"name": "r²SCAN+U (U = 2.5 eV on Fe), with Bader's analysis of the density", "program": "our DFT code", "known_error": "In our tests on over 100 crystals, our DFT code's and VASP's mean charges of an element differed by 0.01 e in the median, and by about 0.3 e at most, in perchlorates, where our DFT code's match a calculation with all the electrons."}, "notes": ["A Bader charge is not an oxidation state: in a salt it's usually smaller, and in an alloy it also counts how the atoms share the space.", "Our own script averages the atoms' charges, and gives any maximum of the density on a bond between two like atoms of a non-metal or metalloid to those atoms.", "The remaining notes are on the crystal's structure and ground state.", "r²SCAN+U can choose the wrong magnetic order, or give one to a crystal that really has none."], "caution": "The crystal's structure or ground state is in some doubt; see the notes after the results.", "structure": {"cell": {"a": 8.026}, "sites": [["Ba", "8c", 0.25, 0.25, 0.25], ["Fe", "4a", 0, 0, 0], ["Ru", "4b", 0.5, 0.5, 0.5], ["O", "24e", 0.2544, 0, 0]], "relaxed_in": "r²SCAN+U (U = 2.5 eV on Fe)", "starting_structure": "a calculated one from the Alexandria database"}, "values": {"mean_charges_e": {"Ba": 1.59, "Fe": 1.92, "Ru": 2.07, "O": -1.19}, "mean_basin_volumes_Å3": {"Ba": 20.4, "Fe": 7.6, "Ru": 9.7, "O": 11.8}}, "ground_state": {"method": "r²SCAN+U", "program": "our DFT code", "energy_above_hull_meV_per_atom": 0, "magnetic_order": "antiferromagnetic"}, "notes_on_the_results": {"notes": ["The remaining notes are on the crystal's structure and ground state.", "In its magnetic order, a distortion shifts atoms by up to 0.05 Å, which is averaged out in the structure that is given.", "The crystal has moments on Ru, which has no U, and in our tests on such compounds the gap in r²SCAN+U was typically a third of HSE06's.", "The ground state leaves out spin–orbit coupling, which is strong on Ru, and can change or remove the moments, and with them the order and any gap."]}, "run_times": {"this_property": ["Our DFT code, r²SCAN+U single point with Bader charges (20 atoms, 196 k-points, spin-polarised): 54 s on 16 vCPUs (AMD EPYC)."]}}